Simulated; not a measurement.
{"formula": "Y6ZnSi2S14", "space_group": "P3", "property": "effective masses", "method": {"name": "r²SCAN without spin–orbit coupling or phonons, as the bare bands' conductivity masses, averaged over each edge's carriers at 300 K", "program": "The DFT code and BoltzTraP2 26.3.1", "known_error": "We have no test on bands as narrow as its holes', whose masses depend strongly on the functional, and whose real carriers often hop as small polarons, while in our tests the electrons' masses of 12 semiconductors were 8% off HSE06's."}, "notes": ["A carrier's mass is the harmonic mean over directions.", "The distance to the next band is the least at one k-point, among the states within 0.1 eV of the edge.", "Coordinates of k are in the reciprocal axes of the conventional cell.", "The remaining notes are on the crystal's structure and ground state.", "The gap in r²SCAN is typically 20 to 30% too narrow, by our tests."], "structure": {"cell": {"a": 9.836, "c": 5.692}, "sites": [["Y", "3d", 0.1312, 0.3576, 0], ["Y", "3d", 0.3572, 0.2266, 0.5037], ["Zn", "1a", 0, 0, 0.2734], ["Si", "1b", "1/3", "2/3", 0.4114], ["Si", "1c", "2/3", "1/3", 0.9192], ["S", "1b", "1/3", "2/3", 0.7804], ["S", "1c", "2/3", "1/3", 0.2875], ["S", "3d", 0.092, 0.2501, 0.5287], ["S", "3d", 0.1059, 0.5828, 0.2637], ["S", "3d", 0.2481, 0.1545, 0.0473], ["S", "3d", 0.5231, 0.1061, 0.7703]], "relaxed_in": "r²SCAN", "starting_structure": "a calculated one from the Materials Project"}, "values": {"electron_mass_mₑ": 0.86, "electron_masses_by_direction_mₑ": {"in the ab plane": 0.95, "along c": 0.73}, "electron_density_of_states_mass_mₑ": 1.3, "effective_density_of_conduction_states_at_300_K_per_cm3": 3.6e+19, "conduction_bottom_at": "near k = (0.33, 0.33, 0.01)", "distance_to_the_next_conduction_band_eV": 0.42, "hole_mass_mₑ": 4.3, "hole_masses_by_direction_mₑ": {"in the ab plane": 3.7, "along c": 6.2}, "hole_density_of_states_mass_mₑ": 7.9, "effective_density_of_valence_states_at_300_K_per_cm3": 5.5e+20, "valence_top_at": "M", "distance_to_the_next_valence_band_eV": 0.0}, "ground_state": {"method": "r²SCAN", "program": "dft", "energy_above_hull_meV_per_atom": 8, "magnetic_order": "none"}, "run_times": {"this_property": ["r²SCAN single point with band energies, 5 runs (23 atoms, 24 k-points): from 15 s (bands at 30 k-points) to 87 s (bands at 320 k-points) on 16 vCPUs (AMD EPYC), summing to 4.5 min.", "BoltzTraP2, band interpolation and Boltzmann transport (23 atoms, 6 bands, 449 irreducible k-points): 4 s on 4 vCPUs (AMD EPYC).", "Together these used 73 vCPU-minutes."]}}